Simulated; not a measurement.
{"formula": "FeP4", "space_group": "P2_1/c", "property": "relaxed structure and ground state", "method": {"name": "PBEsol", "program": "VASP 6.6.1", "in_general": "The crystal is relaxed with density functional theory in VASP, a plane-wave PAW code, using PBEsol, a GGA functional, with spin. DFT starts from a learned potential's guess (PET-MAD or PET-OMat) where that lies near the starting structure, and from the starting structure too where the guess goes far. A few collinear magnetic orders are tried wherever a moment survives, and the relaxation keeps the starting symmetry unless such an order lowers it. All this is at 0 K, for perfectly ordered crystals, without zero-point energy, spin–orbit coupling, a Hubbard U or long-range dispersion forces. VASP gives the energies, forces and stresses, and our own optimiser moves the atoms and the cell, with the stress corrected for the finite cutoff."}, "structure": {"cell": {"a": 4.572, "b": 13.551, "c": 6.943, "beta": 101.45}, "sites": [["Fe", "2a", 0, 0, 0], ["Fe", "4e", 0.1417, 0.1704, 0.3816], ["P", "4e", 0.0673, 0.7251, 0.8648], ["P", "4e", 0.1923, 0.5545, 0.2503], ["P", "4e", 0.2616, 0.6121, 0.6939], ["P", "4e", 0.343, 0.1068, 0.1469], ["P", "4e", 0.3669, 0.0564, 0.5697], ["P", "4e", 0.4926, 0.2201, 0.968]], "relaxed_in": "PBEsol", "starting_structure": "a calculated one from the Materials Project", "before_relaxation": {"space_group": "P2_1/c", "cell": {"a": 4.608, "b": 13.618, "c": 6.985, "beta": 101.53}, "sites": [["Fe", "2a", 0, 0, 0], ["Fe", "4e", 0.1422, 0.1695, 0.3813], ["P", "4e", 0.0733, 0.7249, 0.8643], ["P", "4e", 0.1967, 0.5535, 0.2505], ["P", "4e", 0.264, 0.613, 0.6954], ["P", "4e", 0.3458, 0.1073, 0.1465], ["P", "4e", 0.3687, 0.0559, 0.5707], ["P", "4e", 0.4926, 0.2193, 0.9687]]}}, "values": {"volume_Å3_per_atom": 14.05, "density_g_per_cm3": 4.25, "formation_energy_eV_per_atom": -0.486, "band_gap_eV": 0.9, "least_direct_gap_eV": 0.93, "magnetic_order": "none"}, "notes_on_the_results": {"notes": ["Relaxed FeP₄: space group P2_1/c, 30 atoms in the primitive cell, 14.05 Å³ per atom, 4.25 g/cm³", "Neighbours: Fe1 and Fe2 have 6 P at 2.15 to 2.29 Å [FeP₆ octahedron, angles 77 to 103°]. P1, P2 and P4 have 2 P at 2.17 to 2.24 Å and 2 Fe at 2.20 to 2.29 Å. P3, P5 and P6 have 1 Fe at 2.15 to 2.22 Å and 3 P at 2.17 to 2.28 Å. The shortest Fe–Fe distance is 3.48 Å.", "Formation energy: −0.486 eV per atom, from hcp Fe (space group P6_3/mmc, antiferromagnetic in PBEsol, unlike the real metal; PBEsol puts this form 36 meV per atom lower than bcc Fe) and black P (space group Cmce; measured enthalpies usually start from red P or else from white P, which lies higher).", "Magnetism: no moments survive from a start with parallel spins.", "Band gap (PBEsol): 0.90 eV, indirect, from a point near k = (0.19, 0, −0.41) to a point near k = (0.19, 0, −0.26). At their nearest, the two edges' k-points lie 0.14 Å⁻¹ apart. The least direct gap is 0.93 eV, at a point near k = (0.22, 0, −0.33). Here k is in the reciprocal axes of the conventional cell."]}, "run_times": {"this_calculation": ["The learned potential PET-OMat, first guess at the structure, which DFT may not use (30 atoms): 12 s on 4 vCPUs (AMD EPYC).", "VASP, PBEsol single point, 2 runs (30 atoms): 80 s (12 k-points, spin-polarised, light settings) and 2.0 min (56 k-points) on 32 vCPUs (Intel Xeon).", "The learned potential PET-OMat, finite-difference Hessian to precondition DFT's relaxation (30 atoms): 15 s on 4 vCPUs (Intel Xeon).", "VASP, PBEsol relaxation (30 atoms, 12 k-points, 4 steps): 2.5 min on 32 vCPUs (Intel Xeon).", "VASP, PBEsol single point with band energies (30 atoms, 56 k-points, bands at 157 k-points): 11 min on 32 vCPUs (Intel Xeon).", "Together these used 9.3 vCPU-hours."]}}